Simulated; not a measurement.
{"formula": "InGa3Sb4", "space_group": "P-43m", "property": "lattice thermal conductivity", "of": {"temperature_K": 600}, "method": {"name": "the phonons' Boltzmann equation with three-phonon, four-phonon and isotope scattering, and wave-like tunnelling between branches, on forces from r²SCAN+rVV10", "program": "The DFT code, phono3py 4.13 and FourPhonon 1.3, with our own scripts for the force constants", "known_error": "In our test of r²SCAN near 300 K on 44 crystals that are bonded in three dimensions, it lay typically 13% above single crystals' measured values and 50% above polycrystals', and one in ten was off by a factor of 2."}, "notes": ["The conductivity is the ordered model's. Scattering by disorder is left out, so the disordered alloy's may be several times lower, above all where it mixes unlike masses.", "The conductivity is a mean over directions, for the perfect lattice as it is at 0 K, whether or not that survives to this temperature.", "The force constants were fitted to the forces in 78 randomly displaced supercells, without the long-range forces of Born charges, for which the crystal's gap in r²SCAN+rVV10 is too narrow.", "The strongest bonds set the cubic forces' share, which says little of a loosely held atom.", "The carriers' medians are weighted by the heat that each mode carries, and that of the free path needn't be the product of the other two. These medians follow whichever modes still carry the heat, so more scattering can raise them.", "Branches are counted from the lowest at each wavevector.", "The phonons' mesh has 1,331 wavevectors, and a listed mode's share of the heat is that of all its equivalent wavevectors together. The modes nearest Γ also stand for the longer waves that the mesh misses, so their shares, and those of the lowest frequencies, depend on the mesh. The four-phonon rates are sampled at random, so the lifetime and share of a mode that is scattered mostly that way can be far off.", "Tunnelling between branches is in the conductivity, and is left out of the shares of the heat and of the medians. Tunnelling isn't calculated again for any figure in grains, with one isotope or without four-phonon scattering.", "The grains' walls are taken to scatter every phonon.", "Wavevectors q are in the reciprocal axes of the conventional cell.", "The values leave out spin–orbit coupling.", "The remaining notes are on the crystal's structure and ground state.", "With spin–orbit coupling a gap in r²SCAN+rVV10 is usually too narrow, so it needn't be nearer the real one than the gap without."], "caution": "The crystal's structure or ground state is in some doubt; see the notes after the results.", "values": {"conductivity_W_per_m_K": 7.3, "isotopically_pure_conductivity_W_per_m_K": 7.3, "conductivity_in_100_nm_grains_W_per_m_K": 3.8, "lattice_thermal_diffusivity_mm2_per_s": 5.3, "isochoric_heat_capacity_MJ_per_m3_K": 1.37, "heat_carriers": {"median_free_path_nm": 100, "median_speed_km_per_s": 2.1, "median_lifetime_ps": 41, "percent_of_heat_capacity_that_carries_half_the_heat": 1.3}, "frequency_below_which_heat_is_carried_cm-1": {"50%": 36, "90%": 90}, "percent_of_heat_by_frequency_cm-1": {"0 to 20": 21, "20 to 40": 33, "40 to 60": 25, "60 to 80": 9, "80 to 100": 4, "100 to 120": 4, "over 120": 3}, "percent_of_heat_by_branch": {"1": 24, "2": 25, "3": 21, "4": 2, "5": 3, "6": 4, "7 to 24": 20}, "modes_that_carry_the_most_heat": [{"branch": 3, "at": "q = (1/11, 0, 0)", "equivalent_wavevectors": 6, "frequency_cm-1": 19, "speed_km_per_s": 3.8, "lifetime_ps": 250, "percent_of_heat": 7.0}, {"branch": 3, "at": "q = (1/11, 1/11, 0)", "equivalent_wavevectors": 12, "frequency_cm-1": 28, "speed_km_per_s": 4.0, "lifetime_ps": 99, "percent_of_heat": 5.3}, {"branch": 2, "at": "q = (1/11, 1/11, 0)", "equivalent_wavevectors": 12, "frequency_cm-1": 17, "speed_km_per_s": 2.5, "lifetime_ps": 190, "percent_of_heat": 4.0}, {"branch": 1, "at": "q = (1/11, 1/11, 0)", "equivalent_wavevectors": 12, "frequency_cm-1": 13, "speed_km_per_s": 1.8, "lifetime_ps": 310, "percent_of_heat": 3.4}, {"branch": 1, "at": "q = (2/11, 1/11, 0)", "equivalent_wavevectors": 24, "frequency_cm-1": 22, "speed_km_per_s": 2.2, "lifetime_ps": 110, "percent_of_heat": 2.9}, {"branch": 3, "at": "q = (2/11, 1/11, 0)", "equivalent_wavevectors": 24, "frequency_cm-1": 43, "speed_km_per_s": 3.6, "lifetime_ps": 40, "percent_of_heat": 2.7}, {"branch": 1, "at": "q = (2/11, 1/11, 1/11)", "equivalent_wavevectors": 24, "frequency_cm-1": 24, "speed_km_per_s": 2.1, "lifetime_ps": 100, "percent_of_heat": 2.3}, {"branch": 2, "at": "q = (2/11, 1/11, 0)", "equivalent_wavevectors": 24, "frequency_cm-1": 27, "speed_km_per_s": 2.3, "lifetime_ps": 76, "percent_of_heat": 2.1}], "heat_capacity_weighted_anharmonic_linewidth_percent_of_frequency": 1.5, "cubic_forces_at_classical_thermal_displacements_percent_of_harmonic": 25, "four_phonon_percent_of_heat_carrying_phonons_scattering": 29, "tunnelling_percent_of_conductivity": 2}, "structure": {"cell": {"a": 6.211}, "sites": [["In", "1a", 0, 0, 0], ["Ga", "3c", 0, 0.5, 0.5], ["Sb", "4e", 0.2583, 0.2583, 0.2583]], "relaxed_in": "r²SCAN+rVV10", "starting_structure": "an ordered model of a disordered alloy, made by putting other elements into a structure from the Materials Project or the Crystallography Open Database and relaxing it with the learned potential PET-OMat"}, "ground_state": {"method": "r²SCAN+rVV10", "program": "dft", "energy_above_hull_meV_per_atom": 14, "magnetic_order": "none"}, "notes_on_the_results": {"notes": ["The conductivity would be 49% higher without four-phonon scattering, and 1% lower in the relaxation-time approximation.", "Our own correction for the longest sound waves, which phono3py's mesh samples poorly, gives 11% of the conductivity.", "A separate calculation of its harmonic spectrum, by frozen waves, found no imaginary mode at its own wavevectors.", "The remaining notes are on the crystal's structure and ground state.", "In r²SCAN+rVV10, a gap as narrow as this crystal's is often half the real one, or less."]}, "run_times": {"this_property": ["Drawing of randomly displaced supercells: 1 s on 4 vCPUs (AMD EPYC).", "r²SCAN+rVV10 single point, 82 runs: from 10 s (24 atoms, 24 k-points) to 49 s (40 atoms, 48 k-points) on 16 vCPUs (AMD EPYC), summing to 28 min.", "phono3py and FourPhonon, phonon Boltzmann transport with three-phonon scattering and randomly sampled four-phonon processes, after a fit of force constants to given forces (8 atoms, 1,331 three-phonon q-points): 55 s on 16 vCPUs (Intel Xeon).", "Together these used 7.8 vCPU-hours."]}}